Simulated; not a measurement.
{"material": "amorphous Al₅₆Si₃₀P₁₄ oxide", "nominal_atomic_percent": {"Al": 20.07, "O": 64.16, "P": 5.02, "Si": 10.75}, "how_its_cells_were_made": "The learned potential PET-MAD-S 1.6 cooled 6 melts of about 101 atoms (starting temperature 3900 to 4300 K) at 86 to 94 K/ps, with its pressure corrected to DFT's, to 45% of their starting temperature, and then to 300 K in a few ps. VASP, in r²SCAN+rVV10 without spin, then relaxed each glass's atoms and volume at 0 K. Springs kept the hot anions from pairing. So fast a quench leaves more disorder than a real glass has, and the composition may really crystallise or unmix.", "cell": "Number 3 of 6. One cell's values scatter about the glass's.", "atoms_in_the_cell": {"Al": 21, "O": 66, "P": 5, "Si": 11}, "structure": {"method": "A learned potential's quench, last relaxed in r²SCAN+rVV10 by our DFT code.", "cubic_cell_side_angstrom": 10.68, "positions_angstrom": {"Al": [[6.63, 4.16, 4.38], [8.41, 0.38, 0.28], [8.9, 0.28, 4.83], [4.36, 5.31, 3.23], [7.12, 4.32, 9.98], [3.35, 10.56, 5.1], [1.77, 4.58, 3.82], [3.99, 2.05, 3.65], [10.43, 5.94, 1.69], [5.45, 3.54, 1.33], [7.61, 6.54, 1.31], [4.01, 7.22, 8.03], [9.14, 7.97, 3.45], [6.31, 1.23, 5.77], [6.47, 0.51, 2.71], [0.29, 3.93, 6.86], [9.2, 7.83, 7.83], [4.4, 5.12, 6.5], [4.76, 6.56, 0.57], [2.22, 5.26, 0.67], [2.23, 0.4, 1.96]], "O": [[10.01, 1.19, 3.76], [5.23, 3.61, 10.18], [0.3, 4.78, 8.4], [5.76, 9.6, 3.02], [3.92, 5.08, 1.4], [2.93, 6.15, 3.98], [4.36, 6.03, 9.44], [7.52, 7.6, 2.79], [9.21, 9.34, 4.37], [2.97, 0.6, 3.51], [6.14, 0.14, 7.05], [4.02, 4.04, 7.75], [5.52, 6.36, 7.18], [6.87, 10.17, 0.58], [2.84, 9.47, 10.06], [0.55, 3.3, 3.93], [3.27, 0.91, 0.67], [7.92, 1.23, 1.83], [1.26, 5.25, 2.23], [8.82, 5.48, 1.83], [5.89, 4.5, 2.77], [0.86, 5.19, 5.49], [3.52, 8.8, 4.87], [9.81, 6.55, 4.31], [0.36, 5.63, 0.02], [10.31, 6.92, 6.78], [7.42, 5.32, 5.71], [9.4, 6.66, 9.13], [6.78, 9.14, 9.01], [5.32, 8.23, 0.16], [1.22, 7.66, 5.07], [2.63, 1.21, 8.76], [8.98, 4.39, 9.96], [1.12, 1.73, 2.04], [2.22, 0.24, 6.35], [1.44, 9.56, 1.89], [4.52, 8.83, 7.78], [0.67, 8.34, 10.4], [1.53, 2.77, 6.77], [2.74, 7.13, 0.45], [6.76, 2.97, 5.91], [5.3, 1.94, 2.4], [9.72, 10.11, 0.85], [3.25, 3.64, 3.54], [6.08, 7.55, 4.88], [8.8, 0.68, 6.53], [2.59, 4.18, 10.05], [7.92, 3.3, 3.57], [5.02, 4.83, 4.94], [9.81, 2.94, 1.87], [4.93, 0.21, 9.39], [6.43, 5.73, 0.32], [9.61, 9.41, 8.2], [8.58, 0.89, 9.31], [9.28, 3.68, 6.62], [4.64, 1.25, 5.12], [7.23, 3.33, 0.84], [2.3, 7.5, 8.68], [0.21, 0.97, 8.05], [3.23, 6.55, 6.46], [7.77, 7.69, 6.9], [7.22, 0.7, 4.34], [7.1, 4.26, 8.22], [7.84, 7.92, 0.2], [10.23, 7.74, 2.0], [5.04, 7.01, 2.52]], "P": [[2.15, 8.11, 10.04], [0.15, 6.61, 5.44], [10.07, 5.33, 9.47], [0.05, 2.24, 2.96], [6.68, 8.83, 10.52]], "Si": [[5.99, 8.06, 3.33], [0.15, 9.05, 1.14], [7.74, 3.98, 6.79], [3.4, 0.36, 9.87], [6.72, 6.81, 6.18], [2.85, 7.38, 5.07], [5.55, 9.96, 8.22], [8.19, 2.87, 2.08], [9.41, 0.31, 8.01], [4.01, 4.37, 9.32], [1.66, 1.29, 7.43]]}}, "density": {"method": "The volume that VASP's r²SCAN+rVV10 gave after the learned potential's quench.", "known_error": "It was 4% from the measured density (root mean square) in 45 oxide glasses and dense films.", "g_per_cm3": 2.84}, "thermal_conductivity": {"method": "Calculated by the harmonic theory of Allen and Feldman, in r²SCAN+rVV10 without spin, by our plane-wave PAW DFT code. That relaxed the cell's atoms again at its volume, to 0.003 eV/Å, and found its force constants by perturbation theory, at 500 eV and Γ. They were interpolated to 4×4×4 wavevectors, with the long-ranged forces of the Born charges. A mode's diffusivity sums its couplings to the others by the heat flux, and we gave that sum's delta function a Gaussian's standard deviation of 1.5 meV, which is four spacings of the lower half of the modes. The modes have Bose–Einstein statistics, and the structure is frozen at every temperature. Anharmonicity, the long free paths of sound waves, any electrons' heat and a film's interfaces are left out.", "known_error": "It usually reads low, and it failed its check on films. For about 55 bulk oxide glasses at room temperature, it gave a median 0.8 of the measured value, and 0.65 to 1.1 for eight in ten. About a quarter of those were measured as diffusivities, which we multiplied by our own heat capacities. For 19 oxide and nitride films the median was 0.8 too, but that range was 0.5 to 1.6, and it predicted the changes between one laboratory's films no better than assuming none. In–Zn and In–Ga–Zn oxides read 0.45 to 0.75, and no oxide of Hf or Zr could be checked. Other temperatures are nearly unchecked, and the cold values can be much lower still, as Si₃N₄'s was at 100 K.", "at_300_k_w_per_m_k": 1.09, "along_x_y_and_z_at_300_k_w_per_m_k": [1.12, 0.975, 1.18], "by_temperature_w_per_m_k": {"100 K": 0.478, "150 K": 0.707, "200 K": 0.877, "250 K": 1.0, "300 K": 1.09, "400 K": 1.21, "500 K": 1.29, "600 K": 1.33}}, "dielectric_response": {"method": "Perturbation theory in r²SCAN+rVV10 by our DFT code, on a shifted 2×2×2 mesh, with the ions' part from the harmonic modes at Γ. One soft mode can dominate that part in a cell.", "known_error": "These weren't themselves checked against measurements. In 356 oxide cells both constants were a median 2% above those of a method in VASP, whose static constant erred by about 25% against measured oxides. That one was 1.6 to 1.8 times too high for five of nine films with much La or Zr, and only 0.4 to 0.6 of the four highest measured constants, those of Nb₂O₅, SrTa₂O₆, LaLuO₃ and a bismuth borate.", "electronic_dielectric_constant": 2.55, "static_dielectric_constant": 6.53, "mean_born_charges_e": {"Al": 2.82, "O": -1.7, "P": 3.51, "Si": 3.23}}, "run_times": ["r²SCAN+rVV10 relaxation, perturbation theory with a field and Allen–Feldman sums in our DFT code (103 atoms): 421 s on 16 vCPUs (AMD EPYC)."]}